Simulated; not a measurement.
{"material": "amorphous Si₄₀N₃₀C₁₉H₁₁ at 2.540 g/cm³", "family": "covalent amorphous films", "design": {"base": "Si", "second": "H", "second_percent": 11, "third": "N", "third_percent": 30, "fourth": "C", "fourth_percent": 19, "packing": 92}, "nominal_atomic_percent": {"C": 19.0, "H": 11.0, "N": 30.0, "Si": 40.0}, "method": "One cell of this glass, which learned potentials quenched from the melt and DFT then relaxed. One cell's values scatter about the glass's. Springs hindered gas molecules from forming while it was hot, and where there is Si they also hinder any O from bonding to C or H. The density is an input. So fast a quench leaves far more dangling bonds than a real film has, and the composition may really crystallise or unmix. VASP then calculated the cells in r²SCAN+rVV10 at one k-point, without spin. A cell counts as relaxed if no force is over 0.15 eV/Å. A learned potential proposes how the ions follow a strain or a field, and directions in which it slides are pinned. That can leave one cell's modulus a fifth too high. The moduli are Voigt's averages, an upper bound. Neighbours are counted within 0.4 Å of the sum of their covalent radii but not across four-membered rings, and their means are over the atoms other than hydrogen. The mean bond length averages each kind of bond's median, and leaves out bonds to hydrogen. The formation energy is from the elements' crystals and molecules, whose runs had their own cutoff and k-meshes, with no correction. The electrons' responses are plain r²SCAN's. The spectrum is of independent electrons on a finer mesh, with the empty bands raised by HSE06's shift. The index is at 633 nm, from ε∞ in a finite field, with that spectrum's dispersion. A defect's absorption can pull a cell's index below √ε∞.", "check_against_measurements": {"summary": "Against measurements on deposited films, at their measured densities, this method's mean error, and its root-mean-square error in a change, were: Young's modulus 15% high and 31% (9 cases, and 4 with no value); index 31% high and 76% (10 cases, and 7 with no value); dielectric constant κ 4% low and 23% (13 cases, and 1 with no value). Over amorphous materials of all sorts, they were 1% high and 2% for 50 bond lengths, and 1% high and 13% for 53 coordination numbers. The index did no better than predicting no change. No formation energy or thermal conductivity was compared.", "properties": {"Young's modulus": {"bar": "missed, with an error in a change of 31%, against a bar of 22% and 143% for predicting no change", "least_change_taken_as_resolved": "37%"}, "dielectric constant κ": {"bar": "missed, with an error in a change of 23%, against a bar of 15% and 40% for predicting no change", "least_change_taken_as_resolved": "27%"}, "mean bond length": {"bar": "missed, with an error in a change of 2.7% among films, against a bar of 2% and 22% for predicting no change", "least_change_taken_as_resolved": "4%"}, "mean coordination number": {"bar": "missed, with an error in a change of 13% (15% among films), against a bar of 10% and 69% for predicting no change", "least_change_taken_as_resolved": "17%"}}, "failed": {"refractive index": "an error in a change of 76%, against a bar of 3.5% and 18% for predicting no change"}}, "atoms_in_the_cell": {"C": 21, "H": 12, "N": 32, "Si": 43}, "density_g_per_cm3": 2.54, "youngs_modulus_gpa": 199.586, "mean_coordination": 3.562, "mean_bond_length_angstrom": 1.825, "formation_energy_ev_per_atom": -0.451, "pressure_gpa": -3.95, "bulk_modulus_gpa": 117.125, "shear_modulus_gpa": 82.067, "hse06_gap_between_levels_at_gamma_ev": 0.566, "failures": ["It gave no response to a field. Its gap in r²SCAN is under 0.25 eV, which is too narrow for a finite field."], "structure_from_the_learned_potential": {"cubic_cell_side_angstrom": 10.788, "positions_angstrom": {"C": [[5.197, 9.502, 4.263], [10.608, 5.245, 0.237], [2.748, 1.037, 6.165], [0.412, 6.419, 10.609], [8.649, 10.717, 1.056], [5.864, 10.304, 1.427], [0.254, 6.731, 7.595], [1.596, 1.779, 6.843], [10.614, 2.545, 1.575], [8.048, 8.644, 3.253], [3.479, 8.01, 7.227], [10.386, 2.058, 4.316], [5.264, 2.338, 7.647], [3.444, 3.881, 5.801], [9.917, 5.963, 6.999], [8.556, 6.402, 9.331], [5.416, 7.513, 0.85], [5.637, 7.481, 2.161], [6.624, 2.191, 7.742], [1.554, 5.804, 7.685], [3.968, 8.8, 4.254]], "H": [[5.566, 6.577, 2.759], [2.501, 0.028, 5.79], [8.152, 8.472, 4.327], [3.529, 0.904, 2.125], [10.679, 10.597, 7.85], [1.986, 1.516, 0.545], [0.464, 7.589, 6.957], [9.631, 6.255, 5.994], [8.261, 7.694, 2.752], [2.625, 8.688, 7.34], [9.353, 0.759, 0.939], [1.269, 4.959, 8.311]], "N": [[2.48, 2.375, 3.353], [3.664, 4.962, 3.189], [8.423, 3.8, 9.151], [5.089, 2.923, 2.023], [10.084, 9.025, 9.929], [5.037, 1.525, 4.546], [5.25, 10.426, 6.924], [6.117, 4.057, 4.327], [8.682, 0.734, 9.23], [6.316, 7.703, 7.578], [0.38, 4.205, 5.653], [3.32, 6.273, 10.026], [8.832, 4.35, 3.797], [2.026, 8.845, 10.351], [4.727, 9.295, 9.427], [7.297, 5.2, 6.621], [4.987, 6.393, 5.349], [2.991, 3.467, 8.918], [2.477, 3.964, 0.934], [4.631, 5.441, 7.879], [7.311, 8.922, 9.92], [9.528, 2.075, 7.02], [0.795, 4.871, 2.954], [3.07, 0.596, 8.878], [7.765, 4.294, 1.059], [7.541, 0.702, 5.324], [5.089, 4.546, 10.662], [0.446, 1.974, 9.347], [2.188, 6.463, 4.889], [7.533, 1.996, 2.776], [6.753, 2.044, 10.772], [2.35, 7.215, 2.006]], "Si": [[9.214, 9.969, 2.706], [4.597, 4.864, 4.657], [7.089, 0.87, 1.242], [10.52, 4.035, 4.094], [7.024, 7.366, 9.17], [0.551, 1.38, 0.174], [8.645, 9.982, 10.135], [3.425, 3.487, 2.332], [3.966, 10.486, 1.435], [5.869, 6.194, 6.819], [5.82, 0.099, 5.318], [0.14, 2.434, 6.052], [5.046, 8.908, 7.744], [8.637, 3.418, 2.288], [8.777, 4.901, 10.487], [0.749, 4.129, 1.355], [8.713, 1.006, 4.021], [3.378, 4.381, 10.32], [1.864, 5.044, 5.968], [10.117, 1.086, 8.308], [5.828, 9.124, 10.756], [4.127, 0.826, 7.477], [0.591, 9.731, 0.142], [3.37, 2.169, 4.893], [1.98, 2.0, 8.58], [2.878, 8.809, 2.705], [3.203, 6.46, 8.22], [3.299, 10.083, 10.031], [8.526, 5.148, 7.911], [0.845, 1.608, 3.003], [6.139, 3.51, 0.718], [0.782, 9.982, 2.556], [5.929, 2.556, 3.489], [7.602, 4.137, 5.21], [6.241, 9.071, 2.845], [2.197, 5.93, 3.214], [3.573, 7.458, 5.428], [7.898, 2.081, 6.397], [7.66, 2.185, 9.282], [2.081, 7.215, 0.255], [4.129, 3.79, 7.567], [5.216, 6.265, 10.325], [10.199, 7.347, 9.351]]}}, "structure_relaxed_by_dft": {"cubic_cell_side_angstrom": 10.788, "positions_angstrom": {"C": [[5.183, 9.487, 4.215], [10.612, 5.268, 0.258], [2.683, 0.959, 6.119], [0.403, 6.444, 10.642], [8.645, 10.734, 1.044], [5.854, 10.322, 1.387], [0.226, 6.836, 7.626], [1.558, 1.686, 6.861], [10.647, 2.535, 1.57], [8.023, 8.677, 3.282], [3.465, 8.006, 7.252], [10.379, 2.028, 4.296], [5.247, 2.312, 7.666], [3.483, 3.85, 5.855], [9.817, 6.205, 6.965], [8.558, 6.431, 9.391], [5.391, 7.521, 0.814], [5.669, 7.473, 2.122], [6.625, 2.123, 7.743], [1.511, 5.838, 7.69], [3.97, 8.78, 4.244]], "H": [[5.632, 6.553, 2.705], [2.446, 10.747, 5.707], [8.097, 8.591, 4.375], [3.531, 0.886, 2.138], [10.632, 10.499, 7.895], [1.992, 1.517, 0.538], [0.524, 7.73, 7.059], [9.831, 6.174, 5.876], [8.211, 7.678, 2.867], [2.612, 8.693, 7.36], [9.34, 0.79, 0.949], [1.21, 4.989, 8.312]], "N": [[2.498, 2.364, 3.351], [3.654, 4.939, 3.231], [8.455, 3.854, 9.164], [5.097, 2.929, 2.024], [10.072, 9.041, 9.976], [5.043, 1.465, 4.524], [5.243, 10.397, 6.893], [6.11, 4.02, 4.347], [8.686, 0.781, 9.22], [6.31, 7.695, 7.586], [0.477, 4.114, 5.611], [3.314, 6.276, 10.034], [8.822, 4.315, 3.85], [2.029, 8.873, 10.34], [4.726, 9.3, 9.409], [7.26, 5.157, 6.646], [4.971, 6.389, 5.369], [2.947, 3.482, 8.947], [2.486, 3.975, 0.955], [4.624, 5.455, 7.904], [7.315, 8.967, 9.889], [9.521, 2.017, 6.985], [0.788, 4.868, 2.96], [3.107, 0.616, 8.852], [7.754, 4.322, 1.083], [7.571, 0.623, 5.259], [5.087, 4.564, 10.66], [0.445, 1.953, 9.334], [2.189, 6.453, 4.905], [7.539, 1.987, 2.772], [6.769, 2.083, 10.765], [2.364, 7.192, 2.001]], "Si": [[9.219, 9.958, 2.679], [4.596, 4.844, 4.695], [7.084, 0.888, 1.204], [10.528, 4.013, 4.106], [7.063, 7.4, 9.159], [0.547, 1.4, 0.165], [8.647, 10.031, 10.115], [3.435, 3.486, 2.341], [3.961, 10.483, 1.415], [5.867, 6.187, 6.832], [5.844, 0.055, 5.308], [0.156, 2.409, 6.032], [5.04, 8.897, 7.736], [8.604, 3.445, 2.318], [8.775, 4.932, 10.491], [0.758, 4.14, 1.365], [8.73, 1.002, 3.971], [3.367, 4.389, 10.335], [1.868, 5.032, 6.003], [10.14, 1.048, 8.273], [5.837, 9.14, 10.727], [4.098, 0.811, 7.376], [0.585, 9.75, 0.148], [3.368, 2.136, 4.916], [1.978, 1.997, 8.565], [2.903, 8.772, 2.661], [3.174, 6.454, 8.223], [3.311, 10.102, 9.986], [8.602, 5.266, 7.867], [0.865, 1.614, 2.997], [6.148, 3.533, 0.721], [0.799, 9.977, 2.553], [5.933, 2.53, 3.49], [7.582, 4.089, 5.269], [6.239, 9.084, 2.774], [2.192, 5.916, 3.237], [3.55, 7.46, 5.464], [7.879, 1.936, 6.408], [7.699, 2.284, 9.269], [2.084, 7.224, 0.25], [4.144, 3.779, 7.652], [5.205, 6.276, 10.309], [10.201, 7.369, 9.353]]}}, "run_times": ["melt and quenches on learned NEPs in LAMMPS, and an anneal on PET-MAD-S 1.6, 6 runs (106 to 108 atoms): 2,938 to 7,627 s each on 4 vCPUs (AMD EPYC, Intel Xeon).", "r²SCAN+rVV10 relaxation in VASP, 6 runs (106 to 108 atoms): 250 to 1,441 s each on 16 vCPUs (AMD EPYC, Intel Xeon).", "r²SCAN response to a field in VASP, 3 runs (107 to 108 atoms): 768 to 2,772 s each on 16 vCPUs (AMD EPYC).", "r²SCAN+rVV10 force constants in VASP, 3 runs (107 to 108 atoms): 431 to 904 s each on 16 vCPUs (AMD EPYC, Intel Xeon).", "r²SCAN+rVV10 elastic constants in VASP, 6 runs (106 to 108 atoms): 619 to 1,175 s each on 16 vCPUs (AMD EPYC, Intel Xeon).", "HSE06 levels in VASP, 4 runs (107 to 108 atoms): 88 to 128 s each on 16 vCPUs (AMD EPYC, Intel Xeon).", "r²SCAN optical spectrum in VASP, 4 runs (107 to 108 atoms): 258 to 468 s each on 16 vCPUs (AMD EPYC, Intel Xeon).", "r²SCAN response to a field in VASP, with no result: 100 s on 16 vCPUs (AMD EPYC)."]}